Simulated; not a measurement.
{"formula": "Be2Ge2As3P", "space_group": "C2", "property": "point defect", "of": {"defect": "O on P's site"}, "method": {"name": "HSE06 supercell at one k-point, with the atoms held where r²SCAN left them after a search in PBEsol, and corrected for its size", "program": "VASP 6.6.1, with our DFT code for the band gap and the permittivities, and pydefect 0.10.1 for the correction", "known_error": "Twenty donors' levels were 0.13 eV from measured ones on average, but the eight deeper than 0.1 eV were 0.3 off and the worst 1.2."}, "notes": ["Charges from +1 to −3 were calculated, in a supercell of 48 atoms whose images lie 10.0 Å apart. There, at one mean-value k-point, away from Γ, VASP relaxed 17 defect structures with PBEsol, and then, with r²SCAN, the best at each charge that the defect held. A relaxation stops, often at its first step in the second functional, once it is predicted to gain under 4 meV more in the first or 8 meV in the second, and that gain is counted. One that runs out of steps may have up to 50 meV left. The size correction (after Kumagai and Oba) uses a static permittivity of 11.7 to 12.0 by axis.", "Only the nearest neighbours are listed, so longer bonds may be left out."], "caution": "Some of these results are doubtful; see the notes after them.", "structure": {"cell": {"a": 11.984, "b": 5.35, "c": 5.342, "beta": 116.46}, "sites": [["Be", "4c", 0.1216, 0, 0.8631], ["Ge", "4c", 0.1235, 0.4864, 0.379], ["As", "2a", 0, 0.7696, 0], ["As", "4c", 0.2501, 0.2428, 0.2199], ["P", "2b", 0, 0.2189, 0.5]], "relaxed_in": "r²SCAN", "starting_structure": "a calculated one from the Open Quantum Materials Database"}, "values": {"host_band_gap_eV": 1.33, "stable_charges": [1, 0, -1, -2], "transition_levels": [{"charges": "+1/0", "above_valence_band_eV": 0.08, "below_conduction_band_eV": 1.24}, {"charges": "0/-1", "above_valence_band_eV": 0.76, "below_conduction_band_eV": 0.56}, {"charges": "-1/-2", "above_valence_band_eV": 1.18, "below_conduction_band_eV": 0.15}]}, "ground_state": {"method": "r²SCAN", "program": "our DFT code", "energy_above_hull_meV_per_atom": 3, "magnetic_order": "none"}, "notes_on_the_results": {"notes": ["VASP then ran HSE06 on five of the defect's structures and on the perfect cell, with the atoms held. Those are the states that were stable in r²SCAN or might become so, and the hybrid hasn't tested any other charge. The valence-band top is the perfect cell's highest level, moved by r²SCAN's step from its k-point to the true top, and the gap of 1.3 eV is HSE06's by our DFT code.", "As the Fermi level rises through the gap, the defect's charge goes from +1 to 0, then −1, then −2. (+1/0) lies 0.08 eV above the valence-band top and 1.24 eV below the conduction-band bottom. (0/−1) lies 0.76 eV above the valence-band top and 0.56 eV below the conduction-band bottom. (−1/−2) lies 1.18 eV above the valence-band top and 0.15 eV below the conduction-band bottom.", "Counting from the valence-band top, the study from r²SCAN's energies, in the same gap, has (+1/0) at 0.04 eV; (0/−1) at 0.66 eV; (−1/−2) at 1.09 eV.", "At a charge of +1, it has 2 Be at 1.68 Å and 2 Ge at 2.32 to 2.34 Å, where P had 2 Be at 2.18 Å and 2 Ge at 2.35 Å. At a charge of 0, with one unpaired electron and 49% of the atoms' spin on one Ge, it has 2 Be at 1.64 Å and 1 Ge at 1.99 Å, where P had 2 Be at 2.18 Å and 2 Ge at 2.35 Å (of which 1 Ge is now 2.94 Å away), and lies 0.5 Å off the site. At a charge of −1, it has 2 Be at 1.55 Å and 1 Ge at 2.24 Å, where P had 2 Be at 2.18 Å and 2 Ge at 2.35 Å (of which 1 Ge is now 2.84 Å away), and lies 0.7 Å off the site. At a charge of −2, with one unpaired electron and 59% of the atoms' spin on two Ge and two As, it has 2 Be at 1.50 Å, where P had 2 Be at 2.18 Å and 2 Ge at 2.35 Å (of which 2 Ge are now 2.70 to 2.74 Å away), and lies 0.9 Å off the site.", "That near the conduction-band bottom, and at so high a charge, (−1/−2) may not lie in the gap at all, given the error of the correction for the cell's size. Not every starting structure settled in the search for a distortion that traps a hole at a charge of −1, so a lower state at a charge of 0 may have been missed.", "The level (+1/0) lies so near the valence-band top that the charge +1 may not be stable.", "The remaining notes are on the crystal's structure and ground state.", "At its size, the gap in r²SCAN is typically 20 to 40% too narrow, by our tests, and can be under half the real one."]}, "run_times": {"this_property": ["Our DFT code, r²SCAN single point (8 atoms, 60 k-points): 11 s on 4 vCPUs (AMD EPYC).", "Our DFT code, HSE06 single point with band energies (8 atoms, 5×5×5 k-mesh, bands at 3 k-points): 99 s on 16 vCPUs (AMD EPYC).", "Our DFT code, r²SCAN single point with band energies (8 atoms, 135 k-points, bands at 4 k-points): 16 s on 4 vCPUs (AMD EPYC).", "Our DFT code, r²SCAN DFPT Γ-point phonons, permittivity and Born charges with their ground state (8 atoms, 128 k-points, 432-point k-mesh for the density and further k-points of its own for the field's response): 1.8 min on 16 vCPUs (AMD EPYC).", "pydefect, finite-size charge corrections, 22 runs: 2 to 3 s each on 4 vCPUs (AMD EPYC), summing to 53 s.", "Its runs, timed or not, include those on the perfect crystal, and the semilocal search for the defect's structures."]}}